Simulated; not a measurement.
{"formula": "Ba4Zr3TiO12", "space_group": "I4mm", "property": "phonon spectrum", "method": {"name": "harmonic phonons by finite displacements in r²SCAN", "program": "Our DFT code for the forces and phonopy 4.13 for the dynamical matrices, with our own scripts for the force constants, their interpolation and the sums", "known_error": "In our tests of r²SCAN, 11 of 136 crystals with a measured structure had an imaginary mode, and in 7 crystals whose lowest mode was at 20i to 73i cm⁻¹, VASP's lay within 9 cm⁻¹ of it. Those tests had phonopy's usual interpolation, and not this one, which hasn't been tested against measurement. It's least sure for the softest sound waves, which it can make too stiff or too soft, above all in layers, chains or molecules."}, "notes": ["The force constants are from frozen waves at 4 distinct wavevectors, on a superlattice that is at least 14 Å across.", "The LO–TO splitting is from Born charges and ε∞ found by perturbation theory in our DFT code with r²SCAN.", "The zone's boundary is listed only where a wave doubles the cell.", "A negative frequency is an imaginary one.", "Wavevectors q are in the reciprocal axes of the conventional cell.", "The remaining notes are on the crystal's structure and ground state.", "In a wide-gap oxide of Ti, V, Nb, Ta, Mo or W, the gap in r²SCAN is typically 0 to 15% below the measured edge of absorption, by our tests."], "caution": "Some of these results are doubtful; see the notes after them.", "structure": {"cell": {"a": 8.302, "c": 8.323}, "sites": [["Ba", "8c", 0.2495, 0.2495, 0], ["Zr", "2a", 0, 0, 0.2465], ["Zr", "4b", 0, 0.5, 0.2521], ["Ti", "2a", 0, 0, 0.7446], ["O", "2a", 0, 0, -0.0012], ["O", "2a", 0, 0, 0.5141], ["O", "4b", 0, 0.5, 0.0032], ["O", "8d", 0.2421, 0, 0.7533], ["O", "8d", 0.25, 0, 0.2558]], "relaxed_in": "r²SCAN", "starting_structure": "an ordered model of a disordered alloy, made by putting other elements into a structure from the Materials Project or the Crystallography Open Database and relaxing it with the learned potential PET-OMat"}, "values": {"has_imaginary_modes": true, "most_imaginary_frequency_cm-1": -66, "most_imaginary_at": "Γ", "highest_frequency_cm-1": 813, "optical_frequencies_at_gamma_cm-1": [-66, -66, 76, 80, 80, 80, 94, 94, 98, 98, 98, 113, 117, 118, 118, 131, 131, 140, 178, 178, 184, 210, 211, 211, 221, 225, 225, 240, 241, 241, 285, 285, 286, 305, 305, 306, 358, 361, 363, 363, 363, 363, 423, 423, 427, 431, 432, 432, 457, 499, 514, 520, 520, 584, 714, 787, 792], "frequencies_at_zone_boundary_cm-1": {"q = (1/2, 0, 1/2)": [-39, 68, 76, 77, 80, 86, 96, 97, 98, 98, 105, 107, 110, 141, 144, 150, 156, 164, 166, 170, 174, 177, 183, 185, 192, 204, 217, 225, 236, 256, 258, 262, 266, 270, 284, 286, 304, 310, 312, 322, 341, 344, 346, 368, 406, 418, 423, 426, 442, 448, 473, 475, 496, 518, 554, 564, 699, 735, 764, 793], "q = (0, 0, 1)": [-5, -5, 81, 81, 81, 83, 84, 84, 96, 96, 96, 112, 112, 112, 122, 130, 132, 132, 134, 139, 140, 152, 152, 178, 222, 224, 224, 227, 232, 232, 270, 270, 272, 272, 274, 274, 292, 292, 293, 316, 324, 324, 384, 384, 386, 413, 413, 427, 450, 471, 471, 475, 511, 517, 518, 518, 693, 719, 719, 813], "q = (1/2, 1/2, 0)": [68, 73, 75, 78, 83, 85, 96, 97, 98, 105, 105, 109, 134, 140, 144, 151, 157, 162, 168, 173, 175, 175, 188, 192, 203, 206, 217, 219, 238, 255, 258, 262, 265, 269, 285, 286, 302, 305, 309, 319, 344, 345, 346, 367, 403, 412, 422, 425, 440, 449, 472, 475, 495, 511, 557, 565, 699, 735, 770, 789]}, "dispersion_cm-1": {"(ζ, 0, 0)": {"ζ = 0": [-66, 0, 0, 0, 76, 80, 80, 80, 94, 94, 98, 98, 98, 113, 117, 117, 118, 121, 131, 140, 151, 178, 184, 210, 211, 211, 220, 221, 225, 240, 241, 241, 285, 285, 286, 305, 305, 306, 355, 358, 361, 363, 363, 363, 417, 423, 426, 427, 431, 431, 432, 457, 499, 514, 520, 584, 696, 714, 787, 792], "ζ = 1/2*": [-21, 64, 75, 79, 85, 85, 87, 95, 101, 103, 103, 107, 108, 108, 132, 135, 136, 152, 152, 170, 171, 178, 181, 192, 198, 201, 228, 230, 241, 243, 252, 252, 262, 263, 278, 296, 298, 307, 315, 317, 340, 342, 372, 377, 405, 418, 418, 427, 445, 452, 456, 477, 503, 515, 521, 569, 702, 725, 757, 803], "ζ = 1": [-5, -5, 81, 81, 81, 83, 84, 84, 96, 96, 96, 112, 112, 112, 122, 130, 132, 132, 134, 139, 140, 152, 152, 178, 222, 224, 224, 227, 232, 232, 270, 270, 272, 272, 274, 274, 292, 292, 293, 316, 324, 324, 384, 384, 386, 413, 413, 427, 450, 471, 471, 475, 511, 517, 518, 518, 693, 719, 719, 813]}, "(ζ, ζ, 0)": {"ζ = 0": [-66, 0, 0, 0, 76, 80, 80, 80, 94, 94, 98, 98, 98, 113, 117, 117, 118, 121, 131, 140, 151, 178, 184, 210, 211, 211, 220, 221, 225, 240, 241, 241, 285, 285, 286, 305, 305, 306, 355, 358, 361, 363, 363, 363, 417, 423, 426, 427, 431, 431, 432, 457, 499, 514, 520, 584, 696, 714, 787, 792], "ζ = 1/4*": [47, 51, 77, 77, 81, 83, 89, 96, 96, 96, 101, 102, 116, 124, 129, 132, 140, 141, 146, 150, 176, 182, 183, 200, 203, 207, 211, 222, 226, 233, 241, 251, 275, 284, 288, 297, 301, 308, 341, 347, 351, 355, 358, 363, 413, 415, 419, 426, 435, 440, 452, 467, 499, 514, 534, 579, 699, 721, 783, 788], "ζ = 1/2": [68, 73, 75, 78, 83, 85, 96, 97, 98, 105, 105, 109, 134, 140, 144, 151, 157, 162, 168, 173, 175, 175, 188, 192, 203, 206, 217, 219, 238, 255, 258, 262, 265, 269, 285, 286, 302, 305, 309, 319, 344, 345, 346, 367, 403, 412, 422, 425, 440, 449, 472, 475, 495, 511, 557, 565, 699, 735, 770, 789]}, "(0, 0, ζ)": {"ζ = 0": [-66, -66, 0, 0, 0, 76, 80, 80, 81, 94, 94, 98, 98, 98, 117, 118, 118, 131, 131, 139, 152, 178, 178, 210, 211, 211, 216, 225, 225, 240, 241, 241, 285, 285, 286, 305, 305, 306, 343, 361, 363, 363, 363, 363, 418, 423, 423, 427, 431, 431, 437, 457, 499, 520, 520, 584, 696, 715, 787, 792], "ζ = 1/2*": [-23, -23, 75, 75, 79, 85, 85, 91, 95, 103, 103, 103, 106, 108, 108, 134, 134, 152, 152, 170, 170, 177, 177, 178, 192, 199, 230, 230, 240, 241, 252, 252, 263, 263, 279, 299, 301, 308, 316, 316, 341, 341, 376, 376, 407, 417, 417, 419, 456, 456, 462, 476, 499, 521, 521, 567, 701, 725, 755, 805], "ζ = 1": [-5, -5, 81, 81, 81, 83, 84, 84, 96, 96, 96, 112, 112, 112, 122, 130, 132, 132, 134, 139, 140, 152, 152, 178, 222, 224, 224, 227, 232, 232, 270, 270, 272, 272, 274, 274, 292, 292, 293, 316, 324, 324, 384, 384, 386, 413, 413, 427, 450, 471, 471, 475, 511, 517, 518, 518, 693, 719, 719, 813]}}, "density_of_states": {"bin_width_cm-1": 50, "percent_of_modes": [1, 15, 13, 12, 9, 11, 9, 4, 8, 6, 4, 2, 0, 1, 2, 2, 1], "percent_imaginary": 0.4}, "mean_frequency_cm-1": null, "zero_point_energy_meV_per_atom": null, "vibrational_entropy_J_per_K_mol_atoms": null, "isochoric_heat_capacity_J_per_K_mol_atoms": null}, "ground_state": {"method": "r²SCAN", "program": "our DFT code", "energy_above_hull_meV_per_atom": 10, "magnetic_order": "none"}, "notes_on_the_results": {"notes": ["For the interpolation, each force constant, apart from the dipoles' part, which is summed by Ewald's method, is shared among its pair's periodic images, with weights that fall as the seventh power of their distance, and the shares are then adjusted to meet Born and Huang's conditions of rotational invariance and zero stress. That leaves the modes at the superlattice's own wavevectors as they were calculated.", "There are imaginary modes at 3 of the 4 wavevectors that were calculated. The lowest calculated mode is 66i cm⁻¹ at Γ. It has 43% of its kinetic energy on O, 28% on Zr and 25% on Ti, and moves the atoms mostly perpendicular to c. Ti moves furthest. So the crystal would distort at 0 K, unless zero-point motion prevents it. Heat can make such a structure stable, which harmonic phonons can't show.", "The optical frequencies at Γ are without the shift of the longitudinal modes, which takes none above the highest.", "The sums over the modes don't count as values, since they need every mode to be real. With every imaginary mode, which is 0.4% of all, taken as a real one of the same size, the sums over the zone give a mean frequency of 285 cm⁻¹, a zero-point energy of 53.0 meV per atom, and at 298 K an entropy of 24.9 and a heat capacity of 20.7 J/(K·mol of atoms). The lowest gap in the spectrum runs from 477 to 492 cm⁻¹.", "The dispersion's lines are in the reciprocal axes of the conventional cell, and run from Γ up to the wave that doubles the primitive cell. A point with * is interpolated, which is least sure for the lowest branches, and can make a real mode imaginary, or an imaginary one real. At ζ = 0 the longitudinal modes have their shift for that direction."]}, "run_times": {"this_property": ["Our DFT code, r²SCAN single point (20 atoms, 4×4×4 k-mesh): 20 s on 4 vCPUs (AMD EPYC).", "Our DFT code, r²SCAN single point, 91 runs: from 8 s (20 atoms, 4×4×4 k-mesh) to 25 s (40 atoms, 32 k-points) on 16 vCPUs (AMD EPYC), summing to 28 min.", "Our DFT code, r²SCAN DFPT permittivity and Born charges with their ground state (20 atoms, 32 k-points, further k-points of its own for the field's response): 20 s on 16 vCPUs (AMD EPYC).", "phonopy, phonon spectrum and thermal properties from given force constants (20 atoms): 7 s on 4 vCPUs (Intel Xeon).", "phonopy, phonon spectrum and thermal properties from given force constants (20 atoms): 25 s on 1 vCPU (Intel Xeon).", "phonopy, phonon density of states from given force constants (20 atoms): 5 s on 1 vCPU (Intel Xeon).", "phonopy, phonon dispersion from given force constants (20 atoms): 1 s on 1 vCPU (Intel Xeon).", "Together these used 7.7 vCPU-hours."]}}